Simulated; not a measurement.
{"formula": "CsSnH", "space_group": "P2_1/m", "property": "relaxed structure and formation energy", "method": {"name": "r²SCAN+rVV10", "program": "dft", "known_error": "On layered crystals in our tests, it missed measured formation enthalpies by 0.08 eV per atom and volumes by 1.9% on average. Its competing phases and elements may have used any of our builds. Put on one zero, their energies agreed within 0.13 meV per atom in nine of ten, but about one magnetic run in fifty ended in another state."}, "notes": ["A learned potential took the relaxation's first steps, and DFT finished it. No distortion of lower symmetry was looked for, except any that an order of spins or orbitals brings, so the crystal may be unstable against one.", "The values with spin–orbit coupling rest on a further run, with no atom moved. All the others leave it out.", "The hull is built from a list of measured and predicted phases of these elements, in the same method. Most of those were relaxed by a learned potential and then loosely by DFT, which in a few left the potential's cell as it was.", "The formation energy leaves out zero-point energy, which matters with so much hydrogen.", "The formation energy is relative to bcc Cs, grey Sn and H₂ molecules.", "Our list of phases has no other structure of this formula, so none was compared."], "caution": "Some of these results are doubtful; see the notes after them.", "structure": {"cell": {"a": 5.77, "b": 4.695, "c": 7.81, "beta": 110.78}, "sites": [["Cs", "2e", 0.1602, 0.25, 0.2959], ["Sn", "2e", 0.421, 0.25, 0.8743], ["H", "2e", 0.1212, 0.25, 0.8979]], "relaxed_in": "r²SCAN+rVV10", "before_relaxation": {"source": "a guess, made by putting other elements into another crystal's structure, and relaxing or resizing it with learned potentials", "space_group": "P2_1/m", "cell": {"a": 5.957, "b": 4.805, "c": 7.909, "beta": 111.42}, "sites": [["Cs", "2e", 0.1511, 0.25, 0.2837], ["Sn", "2e", 0.4279, 0.25, 0.8741], ["H", "2e", 0.1389, 0.25, 0.8973]]}}, "values": {"formation_energy_eV_per_atom": -0.308, "energy_above_hull_meV_per_atom": 0, "cohesive_energy_eV_per_atom": 2.5, "band_gap_eV": 0.78, "gap_is_direct": false, "least_direct_gap_eV": 1.04, "density_g_per_cm3": 4.24, "volume_Å3_per_atom": 32.97, "magnetic_order": "none", "formation_energy_with_spin_orbit_eV_per_atom": -0.308, "band_gap_with_spin_orbit_eV": 0.75, "least_direct_gap_with_spin_orbit_eV": 0.99, "dimensions_of_bonding": 2, "is_polar": false, "nearest_neighbours_Å": {"Sn–H": 1.8, "Cs–H": 2.95}, "neighbours": {"Cs": "3 H (2 at 2.95 and 1 at 3.04 Å) and 5 Sn (4 at 3.92 and 1 at 4.08 Å)", "Sn": "1 H at 1.80 Å, 2 Sn at 2.99 Å (Sn–Sn–Sn 104°) and 5 Cs (4 at 3.92 and 1 at 4.08 Å)", "H": "1 Sn at 1.80 Å and 3 Cs (2 at 2.95 and 1 at 3.04 Å) [HSnCs₃ tetrahedron, angles 106 to 112°]"}, "lowest_mixture_of_other_formulas": [{"formula": "CsSn", "space_group": "I4_1/acd", "share_of_atoms": 0.667, "formation_energy_eV_per_atom": -0.445, "structure_is_from": "the Materials Project"}, {"formula": "H2", "space_group": "I4/mmm", "share_of_atoms": 0.333, "formation_energy_eV_per_atom": -0.004, "structure_is_from": "the Materials Project"}], "energy_above_that_mixture_meV_per_atom": -10}, "notes_on_the_results": {"notes": ["The strongest bonds, judged by their lengths, form layers, and the shortest contact between those is Cs–Sn at 4.22 Å.", "No moments survive from a start with parallel spins.", "The band gap is indirect, from the zone-boundary point k = (0.5, 0, 0) to the zone-boundary point k = (0, 0, 0.5). The least direct gap lies at a point near k = (0.2, 0, 0.32). Here k is in the reciprocal axes of the conventional cell.", "At its size, the gap in r²SCAN+rVV10 is typically 20 to 40% too narrow, by our tests, and can be under half the real one."]}, "run_times": {"relaxation_and_ground_state": ["The learned potential PET-MAD, first guess at the structure, which DFT may not use (6 atoms): 11 s on 4 vCPUs (AMD EPYC).", "r²SCAN+rVV10 single point, 3 runs (6 atoms): from 6 s (72 k-points) to 8 s (210 k-points) on 4 vCPUs (AMD EPYC), summing to 21 s.", "r²SCAN+rVV10 relaxation (6 atoms, 100 k-points, 6 steps): 9 s on 16 vCPUs (AMD EPYC).", "r²SCAN+rVV10 single point with band energies (6 atoms, 120 k-points, bands at 200 k-points): 7 s on 16 vCPUs (AMD EPYC).", "r²SCAN+rVV10 single point with band energies, 2 runs (6 atoms, 120 k-points): 8 s (bands at 31 k-points) and 8 s (bands at 20 k-points) on 4 vCPUs (AMD EPYC).", "r²SCAN+rVV10+SOC single point with band energies (6 atoms, 72 k-points, bands at 15 k-points): 7 s on 16 vCPUs (AMD EPYC).", "Together these used 9.3 vCPU-minutes."]}}